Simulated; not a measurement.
{"formula": "Rh(SH)S", "space_group": "R3m", "property": "electric field gradients and quadrupole couplings", "method": {"name": "r²SCAN+rVV10", "program": "dft", "known_error": "In our tests on 74 crystals, 83 quadrupole couplings of various elements lay typically 10% from the measured ones, and within 25% four times in five, though small ones can be far off."}, "notes": ["The gradients are for atoms at rest. Vzz is the tensor's principal value of largest size. A coupling is the size of eQVzz/h, for the isotope's tabulated quadrupole moment Q (Stone, IAEA, INDC(NDS)-0833, 2021). A site's number counts its element's sites in the structure's order.", "Our tests had no ²H.", "The remaining notes are on the crystal's structure and ground state.", "The gap in r²SCAN+rVV10 is typically 20 to 30% too narrow, by our tests."], "structure": {"cell": {"a": 3.575, "c": 17.444}, "sites": [["Rh", "3a", 0, 0, 0], ["H", "3a", 0, 0, 0.4769], ["S", "3a", 0, 0, 0.3964], ["S", "3a", 0, 0, 0.597]], "relaxed_in": "r²SCAN+rVV10", "starting_structure": "a calculated one from the Alexandria database"}, "values": {"sites": {"Rh": {"Vzz_1e21_V_per_m2": 4.52, "asymmetry": 0.0}, "H": {"Vzz_1e21_V_per_m2": 1.26, "asymmetry": 0.0, "isotope": "2H", "quadrupole_coupling_size_MHz": 0.087, "highest_NQR_line_MHz": 0.065}, "S1": {"Vzz_1e21_V_per_m2": 7.89, "asymmetry": 0.0, "Vzz_axis": "along c (towards a neighbouring H)", "isotope": "33S", "quadrupole_coupling_size_MHz": 13.2, "highest_NQR_line_MHz": 6.62}, "S2": {"Vzz_1e21_V_per_m2": -3.37, "asymmetry": 0.0, "Vzz_axis": "along c (towards a neighbouring H)", "isotope": "33S", "quadrupole_coupling_size_MHz": 5.66, "highest_NQR_line_MHz": 2.83}}}, "ground_state": {"method": "r²SCAN+rVV10", "program": "dft", "energy_above_hull_meV_per_atom": 56, "magnetic_order": "none"}, "notes_on_the_results": {"notes": ["By Löwdin's projections, S1's p orbital along the axis of Vzz holds 1.27 electrons, and the two across it 1.56 each on average; S2's p orbital along the axis of Vzz holds 1.54 electrons, and the two across it 1.47 each on average. These counts move charge from anions to cations, so they compare only between sites with like neighbours, and to about 0.03 electron. In our tests such counts followed large changes of a gradient, but not always those of about 10%."]}, "run_times": {"this_property": ["r²SCAN+rVV10 single point with electric field gradients (4 atoms, 784 k-points): 7 s on 4 vCPUs (Intel Xeon).", "r²SCAN+rVV10 single point (4 atoms, 784 k-points): 16 s on 4 vCPUs (Intel Xeon).", "Together these used 92 vCPU-seconds."]}}